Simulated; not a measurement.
{"formula": "LaYAg4", "space_group": "Cmmm", "property": "optical response and colour of a metal", "method": {"name": "r²SCAN", "program": "dft", "known_error": "In our tests on 21 metals, its reflectance near 633 nm missed the measured one by 4 percentage points in the median, but by 19 to 28 in copper, TiN and AuAl₂, and in an earlier test by 38 in VN."}, "notes": ["The spectrum is that of independent particles, without local fields or spin–orbit coupling. The free electrons' damping isn't calculated, but taken as 0.1 eV. The transitions between bands are smeared by 0.1 eV, and their lifetimes, which would smooth peaks and dips, are left out.", "A reflectance is a flat surface's at normal incidence, and the colour is that of its mirror reflection in daylight. They and ε are means over polarisations. The film is free-standing and has that mean ε, and the sunlight is AM1.5G. The sphere is far smaller than the wavelength, and a value for a range is a mean over photon energy.", "r²SCAN puts the filled d bands of Ag too high, so any transitions from them begin too low, in a true metal by some tenths of an eV. r²SCAN misplaces the f levels of La, so the transitions from or to them are unreliable.", "The lowest plasmon is taken as the first energy at which ε₁ rises through zero with an ε₂ under 2, or under 5 if that zero is sharp. The strongest peak of energy loss can lie far higher. Over 8 eV ε₁ often grazes zero, so the plasmon can be many eV wide, and another zero could have counted. Its energy hasn't been tested against measurement."], "structure": {"cell": {"a": 5.386, "b": 9.45, "c": 5.367}, "sites": [["La", "2a", 0, 0, 0], ["Y", "2c", 0.5, 0, 0.5], ["Ag", "4i", 0, 0.3304, 0], ["Ag", "4j", 0, 0.1791, 0.5]], "relaxed_in": "r²SCAN", "starting_structure": "a calculated one from the Alexandria database"}, "values": {"unscreened_plasma_energy_of_free_electrons_eV": 3.86, "least_unscreened_plasma_energy_over_polarisations_eV": 3.6, "polarisation_of_plasmon_and_onset": "along a", "lowest_plasmon_eV": 10.28, "interband_onset_eV": null, "reflectance_percent": {"450 nm": 51, "550 nm": 57, "633 nm": 55, "650 nm": 54}, "permittivity_at_633_nm": {"ε1": -0.67, "ε2": 21}, "interband_ε2": {"0.5 eV": 23, "0.75 eV": 19, "1 eV": 22, "1.25 eV": 23, "1.5 eV": 22, "2 eV": 20, "3 eV": 7.1, "5 eV": 6.1}, "plasmonic_quality_−ε1/ε2_at_633_nm": 0.03, "colour_CIELAB": {"L*": 80, "a*": -4, "b*": 5, "C*": 6}, "sunlight_absorbed_by_an_opaque_piece_percent": 45, "daylight_through_a_10_nm_film_percent": 26, "width_of_hyperbolic_range_eV": 0.0, "absorption_of_a_small_sphere_in_water_um2_per_um3": {"400 to 700 nm": 23, "700 to 1350 nm": 6.1}, "mean_interband_ε2_from_800_to_2500_nm": 21}, "ground_state": {"method": "r²SCAN", "program": "dft", "energy_above_hull_meV_per_atom": 52, "magnetic_order": "none"}, "notes_on_the_results": {"notes": ["The free electrons' plasma energy is 3.86 eV (4.2 along a, 3.6 along b and 3.8 along c). The plasmon is given for light polarised along a, where the crystal conducts best. That polarisation's ε₁ first rises through zero at 0.96 eV, but with an ε₂ of 20 that is too damped to count as a plasmon. The lowest zero that is sharp, or has little loss, is the plasmon at 10.28 eV.", "Up to 8 eV, the mean ε₂ of the transitions between bands has a local peak of 6.1 at 6.0 eV. For light polarised along a, the ε₂ of the transitions between bands is already over 1 at 0.3 eV, the lowest energy that is looked at, so no onset is given. A clear window, in which it stays under 1 just above the plasmon, is looked for only where the plasmon lies under 5 eV.", "At 633 nm, by axis, ε is 0.26 + 19i along a, −0.73 + 27i along b and −1.5 + 17i along c. Depending on the polarisation, it reflects 53% along a, 59% along b and 53% along c, a contrast of 6 points.", "The absorption of a small sphere of it in water has no strong, clear peak between 0.5 and 5 eV, but rises to 79 μm² per μm³ by 5 eV. The sphere's plasmon needs ε₁ near −3.5 and a small ε₂.", "From 3.93 eV to 4.78 eV, ε₁ is negative for one polarisation and positive for another, and that is the widest of several such stretches. But to count as hyperbolic it has to be larger in size than ε₂ in both, and no such range is 0.05 eV wide. Within that stretch it comes nearest at 4.61 eV, where ε is −0.89 + 6.8i along a, 1.5 + 8.8i along b and −1.1 + 6.8i along c."]}, "run_times": {"this_property": ["r²SCAN single point with independent-particle optics (6 atoms, 448 k-points, 224-point k-mesh for the optics, 106 bands, k·p interpolation between the k-points): 59 s on 4 vCPUs (AMD EPYC)."]}}